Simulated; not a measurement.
{"formula": "Ca5Al2Sb6", "space_group": "Pbam", "property": "point defect", "of": {"defect": "O on Sb's site", "site": ["Sb", "4h", 0.0241, 0.4002, 0.5]}, "method": {"name": "r²SCAN+rVV10 supercell at one k-point, searched from several starting structures in PBEsol, corrected for its size, and set against HSE06's band edges", "program": "VASP 6.6.1, with our DFT code for the band edges and the permittivity, and pydefect 0.10.1 for the correction"}, "notes": ["O₂ is taken as no richer than at 1000 K and 1 bar, and all else is at 0 K.", "Only the nearest neighbours are listed, so longer bonds may be left out."], "caution": "Some of these results are doubtful; see the notes after them.", "structure": {"cell": {"a": 12.033, "b": 14.018, "c": 4.456}, "sites": [["Ca", "2a", 0, 0, 0], ["Ca", "4g", 0.0922, 0.2477, 0], ["Ca", "4g", 0.1742, 0.513, 0], ["Al", "4h", 0.169, 0.7117, 0.5], ["Sb", "4g", 0.1612, 0.8212, 0], ["Sb", "4h", 0.0241, 0.4002, 0.5], ["Sb", "4h", 0.1562, 0.0939, 0.5]], "relaxed_in": "r²SCAN+rVV10", "starting_structure": "a calculated one from the Materials Project"}, "values": {"host_band_gap_eV": 0.63, "stable_charges": [0, -1], "further_charges_may_be_stable": true, "transition_levels": [{"charges": "0/-1", "above_valence_band_eV": null, "below_conduction_band_eV": null}], "formation_energy_with_fermi_level_at_valence_band_top_eV": {"0": null, "-1": 1.65}, "formation_energy_with_fermi_level_in_mid_gap_eV": 1.33, "growth_for_these_energies": {"favours_the_defect": "most", "chemical_potentials_from_elements_at_0_K_eV": {"O": -5.41, "Sb": -0.31}, "in_equilibrium_with": ["solid Ca₃AlSb₃ from the Materials Project", "solid Al₂O₃ from the Materials Project", "solid Ca₁₄AlSb₁₁ from the Materials Project"]}}, "ground_state": {"method": "r²SCAN+rVV10", "program": "our DFT code", "energy_above_hull_meV_per_atom": 0, "magnetic_order": "none"}, "notes_on_the_results": {"notes": ["Charges from +1 to −1 were calculated, in a supercell of 78 atoms whose images lie 12.0 Å apart. There, at one mean-value k-point, away from Γ, VASP relaxed twelve defect structures with PBEsol, and then, with r²SCAN+rVV10, the best at each charge that the defect held. A relaxation stops, often at its first step in the second functional, once it is predicted to gain under 4 meV more in the first or 8 meV in the second, and that gain is counted. One that runs out of steps may have up to 50 meV left. The size correction (after Kumagai and Oba) uses a static permittivity of 15.3 to 18.9 by axis, from our DFT code's perturbation theory with r²SCAN. That functional gives this crystal a direct gap of only 0.39 eV, so the permittivity is a rough one, from a coarse k-mesh that avoids the points of high symmetry. Of three sites it is on the one that is lowest at a charge of +1, by 0.50 and 0.75 eV in PBEsol. Its other charges were started only there, and on another site its levels may differ.", "Aligned by the mean electrostatic potential, HSE06's valence-band top lies 0.15 eV below r²SCAN+rVV10's, and its conduction-band bottom 0.12 eV above r²SCAN+rVV10's, whose gap is 0.36 eV with the supercell's settings. These values leave out spin–orbit coupling, which narrows the ground state's gap by 0.06 eV. Unless it is said below, a deep level stays put while those edges move, so its depth changes by that edge's shift.", "The level (0/−1) isn't settled: at a charge of 0, the search for a trapped hole found only one that is spread over many atoms, whose depth this method can't give. It isn't known whether the defect can turn positive.", "At a charge of −1, it has 1 Al at 1.76 Å and 2 Ca at 2.22 Å, where Sb had 1 Al at 2.80 Å, 1 Sb at 2.86 Å and 4 Ca at 3.20 to 3.28 Å (of which 2 Ca are now 4.34 Å away and 1 Sb is now 3.83 Å away), and lies 1.3 Å off the site.", "By a count of its electrons it could be a donor, but no run at a positive charge gave a state that is counted. r²SCAN's valence band lies above HSE06's, and may cover a donor level. So any level near that band may be wrong, and a positive charge may be stable.", "These numbers aren't settled, and are only for information. With the Fermi level at the valence-band top, the formation energy came out at 1.63 eV or less at a charge of 0. A bound isn't a run's energy, but that of the next charge with a weakly bound carrier added.", "The remaining notes are on the crystal's structure and ground state.", "The ground state's band edges weren't searched for again with spin–orbit coupling, so its gap with that may be too wide.", "In r²SCAN+rVV10, a gap as narrow as this crystal's is often half the real one, or less."], "on_the_method": {"known_error": "Twenty donors' levels were 0.15 eV from measured ones on average, but the seven deeper than 0.1 eV were 0.4 off and the worst 1.4; formation energies were 0.5 eV off for Schottky and Frenkel pairs, nearly all in halides, and a like calculation of neutral oxygen vacancies was 0.8 eV off."}}, "run_times": {"this_property": ["Our DFT code, r²SCAN single point, 2 runs (26 atoms): 22 s (12 k-points) and 56 s (81 k-points) on 4 vCPUs (Intel Xeon).", "Our DFT code, r²SCAN single point with band energies (26 atoms, 40 k-points, bands at 71 k-points): 4 s on one H100 GPU.", "Our DFT code, r²SCAN single point with band energies, 2 runs (26 atoms, 40 k-points): 28 s (bands at 12 k-points) and 73 s (bands at 7 k-points) on 4 vCPUs.", "Our DFT code, HSE06 single point with band energies (26 atoms, 12 k-points, bands at 2 k-points): 4.8 min on 32 vCPUs (Intel Xeon).", "Our DFT code, r²SCAN single point with band energies (26 atoms, 32 k-points, bands at 4 k-points): 11 s on 16 vCPUs (Intel Xeon).", "Our DFT code, r²SCAN DFPT permittivity and Born charges with their ground state (26 atoms, 12 k-points): 5.2 min on 16 vCPUs (AMD EPYC).", "Our DFT code, r²SCAN DFPT Γ-point phonons with their ground state (26 atoms, 12 k-points): 36 min on 16 vCPUs (Intel Xeon).", "pydefect, finite-size charge corrections, 11 runs: 2 to 3 s each on 4 vCPUs (AMD EPYC), summing to 32 s.", "Its runs, timed or not, include those on the perfect crystal, and any on an element, but not those behind its hull of competing phases."]}}